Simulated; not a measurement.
{"formula": "MgAg6Zn5", "space_group": "Immm", "property": "optical response and colour of a metal", "method": {"name": "r²SCAN", "program": "dft", "known_error": "In our tests on 21 metals, its reflectance near 633 nm missed the measured one by 4 percentage points in the median, but by 19 to 28 in copper, TiN and AuAl₂, and in an earlier test by 38 in VN."}, "notes": ["The spectrum is that of independent particles, without local fields or spin–orbit coupling. The free electrons' damping isn't calculated, but taken as 0.1 eV. The transitions between bands are smeared by 0.1 eV, and their lifetimes, which would smooth peaks and dips, are left out.", "A reflectance is a flat surface's at normal incidence, and the colour is that of its mirror reflection in daylight. They and ε are means over polarisations. The film is free-standing and has that mean ε, and the sunlight is AM1.5G. The sphere is far smaller than the wavelength, and a value for a range is a mean over photon energy. The dip is the lowest clear local minimum from 390 to 750 nm, and its place is only rough.", "r²SCAN puts the filled d bands of Ag too high, so any transitions from them begin too low, in a true metal by some tenths of an eV.", "The lowest plasmon is taken as the first energy at which ε₁ rises through zero with an ε₂ under 2, or under 5 if that zero is sharp."], "structure": {"cell": {"a": 4.441, "b": 6.449, "c": 13.283}, "sites": [["Mg", "2a", 0, 0, 0], ["Ag", "4h", 0, 0.2379, 0.5], ["Ag", "8l", 0, 0.2561, 0.171], ["Zn", "2d", 0.5, 0, 0.5], ["Zn", "4i", 0, 0, 0.3323], ["Zn", "4j", 0.5, 0, 0.1603]], "relaxed_in": "r²SCAN", "starting_structure": "a calculated one from the Alexandria database"}, "values": {"unscreened_plasma_energy_of_free_electrons_eV": 8.38, "least_unscreened_plasma_energy_over_polarisations_eV": 8.05, "polarisation_of_plasmon_and_onset": "none, as they are those of the mean ε", "lowest_plasmon_eV": null, "interband_onset_eV": null, "reflectance_percent": {"450 nm": 59, "550 nm": 57, "633 nm": 83, "650 nm": 87}, "permittivity_at_633_nm": {"ε1": -11, "ε2": 4.0}, "dip_in_reflectance": {"wavelength_nm": 530, "reflectance_percent": 57}, "interband_ε2": {"0.5 eV": 51, "0.75 eV": 12, "1 eV": 4.2, "1.25 eV": 2.1, "1.5 eV": 1.3, "2 eV": 3.7, "3 eV": 11, "5 eV": 2.8}, "plasmonic_quality_−ε1/ε2_at_633_nm": 2.8, "colour_CIELAB": {"L*": 83, "a*": 11, "b*": 3, "C*": 12}, "sunlight_absorbed_by_an_opaque_piece_percent": 18, "daylight_through_a_10_nm_film_percent": 41, "width_of_hyperbolic_range_eV": 0.0, "absorption_of_a_small_sphere_in_water_um2_per_um3": {"400 to 700 nm": 21, "700 to 1350 nm": 0.66}, "mean_interband_ε2_from_800_to_2500_nm": 9.0}, "ground_state": {"method": "r²SCAN", "program": "dft", "energy_above_hull_meV_per_atom": 15, "magnetic_order": "none"}, "notes_on_the_results": {"notes": ["The free electrons' plasma energy is 8.38 eV (8.7 along a, 8.4 along b and 8.1 along c). The mean ε₁ first rises through zero at 7.44 eV, but with an ε₂ of 2.1 that is too damped to count as a plasmon. With such a loss a zero counts only if its width is under a fifth of its energy, and this one's width is 7.37 eV. The mean ε has no plasmon up to 22 eV.", "Up to 8 eV, the mean ε₂ of the transitions between bands has a local peak of 11 at 2.6 eV. It is already over 1 at 0.3 eV, the lowest energy that is looked at, so no onset is given.", "At 633 nm, depending on the polarisation, it reflects 84% along a, 79% along b and 85% along c, a contrast of 6 points.", "Between 0.5 and 5 eV, a small sphere of it in water absorbs with its most prominent peak at 4.79 eV, where its cross-section for each volume is 171 μm² per μm³ and ε is −3.0 + 2.8i. The sphere's plasmon needs ε₁ near −3.5 and a small ε₂.", "From 7.38 eV to 7.54 eV, ε₁ is negative for one polarisation and positive for another. But to count as hyperbolic it has to be larger in size than ε₂ in both, and no such range is 0.05 eV wide. Within that stretch it comes nearest at 7.46 eV, where ε is 0.05 + 2.1i along a, −0.05 + 2.0i along b and 0.04 + 2.1i along c."]}, "run_times": {"this_property": ["r²SCAN single point with independent-particle optics (12 atoms, 320 k-points, 160-point k-mesh for the optics, 153 bands, k·p interpolation between the k-points): 2.5 min on 4 vCPUs (AMD EPYC)."]}}